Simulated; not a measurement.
{"formula": "Re2OBr8", "space_group": "P-1", "property": "plasma frequency and Fermi velocity", "method": {"name": "r²SCAN+rVV10", "program": "The DFT code and BoltzTraP2 26.3.1", "known_error": "In our tests on 28 metals, its plasma frequencies missed the measured ones by 13% in the median and were mostly too high, most of all in the magnets Fe and FeSn, at 1.7 and 2.6 times the measured."}, "notes": ["BoltzTraP2 interpolated the bands from 506 irreducible k-points. The sums over the Fermi surface are at 300 K, without spin–orbit coupling. The plasma frequency is Drude's, unscreened. All electrons are taken to have one mean free path λ, which isn't calculated. Correlations that make electrons heavier are left out.", "These are the figures of the magnetic order that is given, and can change much with that order.", "The remaining notes are on the crystal's structure and ground state.", "The ground state's two gaps alone don't show whether spin–orbit coupling has inverted the bands.", "Without a U, r²SCAN+rVV10 can turn an insulating oxide or halide with moments into a metal.", "The magnetic orders were compared without spin–orbit coupling, which is strong on Re, and can change which is lowest.", "r²SCAN+rVV10 can give a metal moments that are too large, or that the real one lacks, and can choose the wrong order."], "caution": "Some of these results are doubtful; see the notes after them.", "values": {"plasma_frequency_eV": 0.25, "rms_fermi_velocity_1e5_m_per_s": 0.72, "resistivity_times_mean_free_path_1e-16_ohm_m2": 638, "lowest_plasma_frequency_eV": 0.17, "highest_plasma_frequency_eV": 0.34, "resistivity_times_mean_free_path_along_best_axis_1e-16_ohm_m2": 379, "resistivity_times_mean_free_path_along_worst_axis_1e-16_ohm_m2": null}, "structure": {"cell": {"a": 6.713, "b": 6.866, "c": 7.303, "alpha": 74.03, "beta": 73.9, "gamma": 84.94}, "sites": [["Re", "2i", 0.0877, 0.2614, 0.9067], ["O", "1a", 0, 0, 0], ["Br", "2i", 0.1706, 0.6541, 0.2803], ["Br", "2i", 0.1911, 0.6356, 0.802], ["Br", "2i", 0.3203, 0.184, 0.1212], ["Br", "2i", 0.3563, 0.2076, 0.6222]], "relaxed_in": "r²SCAN+rVV10", "starting_structure": "a calculated one from the Alexandria database"}, "ground_state": {"method": "r²SCAN+rVV10", "program": "dft", "energy_above_hull_meV_per_atom": 28, "magnetic_order": "antiferromagnetic"}, "notes_on_the_results": {"notes": ["The plasma frequency is 0.34 eV at 8° from b, 0.20 at 19° from [1−11] and 0.17 at 7° from [10−1], with a root mean square of 0.25. On their own k-mesh, these sums have 0.12 states per eV and atom at the Fermi level.", "The resistivity times λ is 379 × 10⁻¹⁶ Ω m² at 9° from b, 817 at 17° from [1−11] and 1200 at 3° from [10−1], with a harmonic mean of 638. A product of over 999 isn't given as a value, since it is only rough, and the k-mesh's noise can make it far too low.", "A plasma frequency under 0.2 eV may be mostly the k-mesh's noise.", "In this method it has few carriers, whose number rests on a slight overlap of the bands, so these figures are only rough.", "The remaining notes are on the crystal's structure and ground state.", "The crystal's relaxation began in space group C2/m with 11 atoms in the primitive cell, and didn't keep that symmetry.", "The pattern of the opposed spins is in doubt, since the order that was lowest in rougher runs seems to lack a change of structure by which the ground state gained."]}, "run_times": {"this_property": ["r²SCAN+rVV10 single point with band energies, 6 runs (22 atoms, 144 k-points, spin-polarised): from 73 s (bands at 71 k-points) to 3.6 min (bands at 253 k-points) on 16 vCPUs, summing to 13 min.", "BoltzTraP2, band interpolation and Boltzmann transport, 3 runs (22 atoms, 12 bands): from 2 s (71 irreducible k-points) to 4 s (506 irreducible k-points) on 4 vCPUs (AMD EPYC), summing to 8 s.", "Together these used 3.5 vCPU-hours."]}}